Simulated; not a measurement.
{"formula": "La4Ag3Si", "space_group": "P4/mmm", "property": "optical response and colour of a metal", "method": {"name": "r²SCAN", "program": "dft", "known_error": "In our tests on 21 metals, its reflectance near 633 nm missed the measured one by 4 percentage points in the median, but by 19 to 28 in copper, TiN and AuAl₂, and in an earlier test by 38 in VN."}, "notes": ["The spectrum is that of independent particles, without local fields or spin–orbit coupling. The free electrons' damping isn't calculated, but taken as 0.1 eV. The transitions between bands are smeared by 0.1 eV, and their lifetimes, which would smooth peaks and dips, are left out.", "A reflectance is a flat surface's at normal incidence, and the colour is that of its mirror reflection in daylight. They and ε are means over polarisations. The film is free-standing and has that mean ε, and the sunlight is AM1.5G. The sphere is far smaller than the wavelength, and a value for a range is a mean over photon energy. The dip is the lowest clear local minimum from 390 to 750 nm, and its place is only rough.", "r²SCAN puts the filled d bands of Ag too high, so any transitions from them begin too low, in a true metal by some tenths of an eV. These are the figures of the magnetic order that is given, and can change much with that order. The plasma energy and colour can be far off if the moments are false. r²SCAN misplaces the f levels of La, so the transitions from or to them are unreliable.", "The lowest plasmon is taken as the first energy at which ε₁ rises through zero with an ε₂ under 2, or under 5 if that zero is sharp. The strongest peak of energy loss can lie far higher. Over 8 eV ε₁ often grazes zero, so the plasmon can be many eV wide, and another zero could have counted. Its energy hasn't been tested against measurement."], "caution": "The crystal's structure or ground state is in some doubt; see the notes after the results.", "structure": {"cell": {"a": 3.845, "c": 14.762}, "sites": [["La", "2g", 0, 0, 0.1296], ["La", "2g", 0, 0, 0.3909], ["Ag", "1c", 0.5, 0.5, 0], ["Ag", "2h", 0.5, 0.5, 0.2522], ["Si", "1d", 0.5, 0.5, 0.5]], "relaxed_in": "r²SCAN", "starting_structure": "a calculated one from the Alexandria database"}, "values": {"unscreened_plasma_energy_of_free_electrons_eV": 3.15, "least_unscreened_plasma_energy_over_polarisations_eV": 2.24, "polarisation_of_plasmon_and_onset": "across c", "lowest_plasmon_eV": 11.24, "interband_onset_eV": null, "reflectance_percent": {"450 nm": 46, "550 nm": 54, "633 nm": 50, "650 nm": 49}, "permittivity_at_633_nm": {"ε1": 0.19, "ε2": 16}, "dip_in_reflectance": {"wavelength_nm": 670, "reflectance_percent": 49}, "interband_ε2": {"0.5 eV": 55, "0.75 eV": 49, "1 eV": 32, "1.25 eV": 24, "1.5 eV": 18, "2 eV": 16, "3 eV": 9.8, "5 eV": 6.2}, "colour_CIELAB": {"L*": 77, "a*": -4, "b*": 5, "C*": 7}, "sunlight_absorbed_by_an_opaque_piece_percent": 43, "daylight_through_a_10_nm_film_percent": 29, "width_of_hyperbolic_range_eV": 0.0, "absorption_of_a_small_sphere_in_water_um2_per_um3": {"400 to 700 nm": 21, "700 to 1350 nm": 7.0}, "mean_interband_ε2_from_800_to_2500_nm": 35}, "ground_state": {"method": "r²SCAN", "program": "dft", "energy_above_hull_meV_per_atom": 63, "magnetic_order": "ferromagnetic", "kind_of_order_is_decided_in_this_method": false}, "notes_on_the_results": {"notes": ["The free electrons' plasma energy is 3.15 eV (3.5 across c and 2.2 along c). The plasmon is given for light polarised across c, where the crystal conducts best. That polarisation's ε₁ first rises through zero at 1.83 eV, but with an ε₂ of 15 that is too damped to count as a plasmon. The lowest zero that is sharp, or has little loss, is the plasmon at 11.24 eV.", "For light polarised across c, the ε₂ of the transitions between bands is already over 1 at 0.3 eV, the lowest energy that is looked at, so no onset is given. A clear window, in which it stays under 1 just above the plasmon, is looked for only where the plasmon lies under 5 eV.", "At 633 nm, by axis, ε is −0.18 + 16i across c and 0.94 + 16i along c.", "The absorption of a small sphere of it in water has no strong, clear peak between 0.5 and 5 eV, but rises to 67 μm² per μm³ by 5 eV. The sphere's plasmon needs ε₁ near −3.5 and a small ε₂.", "From 4.28 eV to 4.61 eV, ε₁ is negative for one polarisation and positive for another, and that is the widest of several such stretches. But to count as hyperbolic it has to be larger in size than ε₂ in both, and no such range is 0.05 eV wide. Within that stretch it comes nearest at 4.44 eV, where ε is 0.55 + 6.3i across c and −0.58 + 5.9i along c.", "The remaining notes are on the crystal's structure and ground state.", "The magnetic order is undecided, since the lowest states are too close to rank with confidence. DFT often gives a metal weak moments that the real one lacks, so this one's may not be real."]}, "run_times": {"this_property": ["r²SCAN single point with independent-particle optics (8 atoms, 392 k-points, 162 bands, k·p interpolation between the k-points, spin-polarised): 4.2 min on 4 vCPUs (Intel Xeon)."]}}